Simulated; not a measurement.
{"formula": "NpSe", "space_group": "Fm-3m", "property": "band gap", "method": {"name": "HSE06, without phonons or spin–orbit coupling", "program": "dft", "known_error": "In our tests HSE06 left no gap in two magnets that are measured to have one of about 1 eV or more."}, "notes": ["The calculation keeps the crystal's symmetry, so it could miss a gap that needs orbitals or charges to order, or atoms to pair.", "The remaining notes are on the crystal's structure and ground state.", "A partly filled 5f shell has several states in r²SCAN, and a calculation can end in one that is up to 0.1 eV per atom above the lowest, with another gap and another ranking of the magnetic orders. In our tests, r²SCAN's volumes for metals with moments on uranium, plutonium or americium ran from 6% too small to 15% too large.", "The ground state's moments on neptunium are the spins alone, without the orbital moments that spin–orbit coupling brings. The real moments on neptunium, and their order, may be quite different, and in many such metals they vanish.", "DFT can miss strong correlation in the 5f bands of neptunium, so the real states at the Fermi level may be quite different.", "r²SCAN+rVV10 can give a metal moments that are too large, or that the real one lacks, and can choose the wrong order."], "caution": "The crystal's structure or ground state is in some doubt; see the notes after the results.", "structure": {"cell": {"a": 5.883}, "sites": [["Np", "4a", 0, 0, 0], ["Se", "4b", 0.5, 0.5, 0.5]], "relaxed_in": "r²SCAN+rVV10", "starting_structure": "a calculated one from the Materials Project"}, "values": {"band_gap_eV": 0.0}, "ground_state": {"method": "r²SCAN+rVV10", "program": "dft", "energy_above_hull_meV_per_atom": 39, "band_gap_eV": 0.0, "band_gap_with_spin_orbit_eV": 0.0, "magnetic_order": "ferromagnetic", "kind_of_order_is_decided_in_this_method": false}, "notes_on_the_results": {"notes": ["Neither spin has a gap at the Fermi level in HSE06.", "The remaining notes are on the crystal's structure and ground state.", "The crystal lies 39 meV per atom above another structure of this formula, one from the Materials Project in space group Fm-3m, which starts out like this one and relaxes to a lower minimum.", "The magnetic order is undecided, since the states that were compared may fill their orbitals differently.", "An earlier run with moments ended about 41 meV per atom below the ground state that is given, in a state of the electrons that the final runs didn't find again. So the crystal's energy is probably too high by about that, and the differences between its magnetic orders are in doubt.", "A distortion to a lower symmetry strains the crystal by up to 0.6%, which is averaged out in the structure that is given."]}, "run_times": {"this_property": ["HSE06 single point with band energies, 4 runs (2 atoms, 7×7×7 k-mesh, bands at 12 k-points, spin-polarised): 2.0 to 7.2 min each on 16 vCPUs (AMD EPYC), summing to 14 min.", "PBEsol+U single point, 5 runs (2 atoms, 4×4×4 k-mesh, spin-polarised): 3 to 12 s each on 4 vCPUs (AMD EPYC), summing to 33 s.", "PBEsol+U search for the lowest filling of the orbitals (2 atoms, 4×4×4 k-mesh, spin-polarised, light settings): 21 s on 4 vCPUs (AMD EPYC).", "Together these used 3.7 vCPU-hours."]}}